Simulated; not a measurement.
{"step": "HCOOH* → HCO* + OH*", "face": "W(110)", "about": "Part of a network of reactions for the thermal atomic layer deposition of W on itself. The slab was cut from the crystal at rev-vdW-DF2's lattice (a = 3.172 Å), and is 6.7 Å thick, with its lowest 50% of atoms held. In rev-vdW-DF2's tests of this slab with Cl, CO and an adatom, a finer k-mesh than the energies' moved an energy of adsorption by up to 0.04 eV (2.1%), a wider cell (where the site was the same) by 0.010 eV (0.5%), and more held layers by 0.02 eV (0.8%), where the percentages are of those energies' mean size.", "method": "Plane-wave PAW DFT in our DFT code. rev-vdW-DF2 made the structures and vibrations, from starts that learned potentials proposed, and r²SCAN+rVV10, optB88-vdW and RPBE are single points on those structures. optB88-vdW is close kin to rev-vdW-DF2, so their agreement shows little, and RPBE has no dispersion, so it binds large fragments too weakly. A star marks what is adsorbed. Each fragment is alone in its cell on a clean face, where a film that grows is crowded and rough. Energies are electronic, with no zero-point energy unless they say so. The slab is W64, with its lowest 32 atoms held, in a cell of 1.14 nm² by 22.5 Å, with a dipole correction. Its k-mesh is 3×3 for structures and 3×3 for energies, which are extrapolated from a Gaussian smearing of 0.2 eV. Each energy had a search for lower electronic states. rev-vdW-DF2's also tested for a magnet, and the other methods have spin only where it found one. Wavenumbers are with the slab held still, so by the reduced mass the stretch of a bond to one of its atoms is too low, by up to about half where that atom is much the lighter. Reactants and products are each at their lowest found, and apart, from runs that aren't among those timed here. Free molecules and solids were relaxed in rev-vdW-DF2 too, in cells and meshes of their own, and each method has one cutoff for them and the slab. Atoms count as bonded within 1.22 times the sum of their covalent radii plus 0.1 Å, and hollows of different stacking aren't told apart.", "search": "The learned potential PET-MAD began 18 scans and 40 guesses with the bonds half made, and refined the lowest, which it also tried at 24 other places. Another learned potential climbed from 32 copies of the lowest tops. DFT tried 3 of the lowest paths, and a lower one may exist. Moves between sites and conformers are taken to be faster than the step. One calculator jumped between all these structures, which is the likely cause of any warning on its trajectory's energy.", "known_errors": ["Against 15 barriers of small molecules on Ru, Rh, Ir and NiAl, derived from measurements (three are those of functionals that match molecular beams, one of them RPBE), the mean absolute error was 0.41 eV (46% of the mean size) in rev-vdW-DF2, 0.50 (55%) in r²SCAN+rVV10, 0.35 (39%) in optB88-vdW and 0.16 (18%) in RPBE. On average rev-vdW-DF2 put the 7 from the gas 0.56 eV (77%) too low, the 5 splittings on the surface 0.29 eV (31%) too low and the 3 recombinations 0.28 eV (22%) too high. In rev-vdW-DF2, 29 differences between them of over 0.2 eV (0.87 on average) were 58% off, and 86% had the right sign. So rev-vdW-DF2 missed our pass mark (0.2 eV and 25%, with differences under 50% off and 85% right in sign). RPBE met it. Trends between faces are barely tested. No measured case had a halogen, a precursor or a large ligand, or was on Mo or a silicide.", "A random 162 steps were searched again on PET-MAD alone, about three times as hard and from another seed. In rev-vdW-DF2 its top was over 0.1 eV lower (about 14% of a typical barrier) in 24, and that much higher in 11. Only 10 of the lower ones were converged saddles that lead to the products, and those were at most 0.5 eV lower.", "As a test of the program alone, VASP made r²SCAN+rVV10 single points on the same structures for 1099 steps of smaller fragments without spin. Its barriers differed from our DFT code's by a mean 0.004 eV (0.6% of their mean size), and by at most 0.03."], "outcome": "The top is a saddle that was converged on DFT's forces, with a negative curvature along its mode. DFT relaxations from its two sides gave the structures before and after it. Those could stop at 0.05 eV/Å, so either may be a shelf and no true minimum.", "top_above_the_reactants_eV": {"rev-vdW-DF2": 0.24, "r²SCAN+rVV10": 0.27, "optB88-vdW": 0.21, "RPBE": 0.2, "range": "0.07 eV, 30% of their mean size (0.06 eV without RPBE)"}, "top_above_the_free_molecule_eV": {"rev-vdW-DF2": -1.57, "r²SCAN+rVV10": -1.85, "optB88-vdW": -1.6, "RPBE": -0.58, "range": "1.27 eV, 91% of their mean size (0.28 eV without RPBE)", "signs": "agree"}, "reaction_energy_eV": {"rev-vdW-DF2": -1.48, "r²SCAN+rVV10": -1.66, "optB88-vdW": -1.44, "RPBE": -1.38, "range": "0.28 eV, 19% of their mean size (0.22 eV without RPBE)", "signs": "agree"}, "rates": {"about": "By transition-state theory, at kT/h over the highest in free energy of the top and the two sides, with no tunnelling, diffusion or count of equivalent paths. Where two fragments meet, a constant is per site, and is to be multiplied by both coverages. The adsorbate's atoms vibrate harmonically on a rigid slab, with imaginary modes and those under 50 cm⁻¹ raised to that, which understates the entropy of what is loosely bound.", "°C": [200, 300, 400], "forward": {"rev-vdW-DF2_zero_point_change_to_the_top_eV": -0.07, "rev-vdW-DF2_prefactor_over_the_top_at_300_°C_per_s": "1.2e+13", "log10_rate_constant_per_s": {"rev-vdW-DF2": [11.1, 11.5, 11.8], "r²SCAN+rVV10": [10.8, 11.3, 11.6], "optB88-vdW": [11.4, 11.8, 12.0], "RPBE": [11.5, 11.9, 12.1], "range": [0.7, 0.6, 0.5], "range_without_RPBE": [0.6, 0.5, 0.4]}}, "backward": {"rev-vdW-DF2_zero_point_change_to_the_top_eV": 0.02, "rev-vdW-DF2_prefactor_over_the_top_at_300_°C_per_s": "8.1e+12", "log10_rate_constant_per_s": {"rev-vdW-DF2": [-5.6, -2.4, -0.1], "r²SCAN+rVV10": [-7.9, -4.2, -1.7], "optB88-vdW": [-5.0, -1.8, 0.4], "RPBE": [-4.1, -1.2, 0.9], "range": [3.8, 3.0, 2.6], "range_without_RPBE": [2.9, 2.4, 2.1]}}, "from_the_gas": {"about": "Of an ideal gas that is trapped at every collision, and then either leaves or takes this step, on 15 sites a nm².", "collisions_per_site_and_s_at_10_Pa": [12000.0, 11000.0, 10000.0], "log10_chance_per_collision": {"rev-vdW-DF2": [0.0, 0.0, 0.0], "r²SCAN+rVV10": [0.0, 0.0, 0.0], "optB88-vdW": [0.0, 0.0, 0.0], "RPBE": [0.0, -0.1, -0.4], "range": [0.0, 0.1, 0.4], "range_without_RPBE": [0.0, 0.0, 0.0]}}}, "in_rev-vdW-DF2": {"apart": {"HCOOH*": "O to 2 W; C to 1 W; O to 1 W", "HCO*": "C to 3 W; O to 2 W", "OH*": "O to 3 W"}, "along_the_path": {"before": {"eV_against_the_top_on_the_structures_mesh": -0.24, "parting_C2–O4_Å": 1.47, "bonded": "O to 2 W; C to 1 W; O to 1 W"}, "top": {"eV_against_the_top_on_the_structures_mesh": 0.0, "parting_C2–O4_Å": 1.87, "bonded": "O to 2 W; C to 1 W; O to 1 W"}, "after": {"eV_against_the_top_on_the_structures_mesh": -0.85, "parting_C2–O4_Å": 3.27, "bonded": "O to 2 W; C to 2 W; O to 1 W"}}, "at_the_top": {"bonds_to_the_slab_Å": {"O1–W(s)": [2.17, 2.22], "C2–W(s)": [2.15], "O4–W(s)": [2.08]}, "own_bonds_Å": {"O1–C2": 1.37, "C2–H3": 1.1, "O4–H5": 0.98}, "bader_charge_e": -1.17, "bader_charges_e": {"O1": -1.13, "C2": 0.37, "H3": 0.08, "O4": -1.03, "H5": 0.55}, "work_function_eV": {"clean": 5.02, "with_it": 4.68}, "d_band_centre_of_the_bonded_atoms_when_clean_eV": 0.0, "largest_move_of_a_slab_atom_Å": 0.19, "wavenumbers_cm-1": "411i 149 164 245 366 400 439 495 597 793 981 1024 1209 2971 3577", "structure_Å": "O1 0.00 0.00 1.69; C2 1.24 0.56 1.85; H3 1.38 0.96 2.87; O4 2.35 -0.92 2.16; H5 1.82 -1.62 2.60; W(s) -0.84 1.27 0.08; W(s) 0.06 -1.37 0.01; W(s) 1.99 1.34 0.00; W(s) 2.87 -1.32 0.18"}}, "notes": ["No barrier was sought between the gas and its adsorbed state."], "run_times": ["a search for a fragment's poses with the learned potential PET-MAD (69 atoms): 514 s on 16 vCPUs (Intel Xeon).", "a search for a step's saddles with the learned potential PET-MAD (69 atoms): 506 s on 16 vCPUs (Intel Xeon).", "rev-vdW-DF2 search for a saddle and its ends in our DFT code, with the learned potential PET-MAD choosing the steps (69 atoms): 1,683 s on 16 vCPUs (AMD EPYC).", "rev-vdW-DF2 relaxation of a slab in our DFT code (64 atoms): 78 s on 16 vCPUs (Intel Xeon).", "rev-vdW-DF2 single point on a slab in our DFT code, with a search for lower electronic states, 3 runs (64 to 69 atoms): 35 to 337 s each on 16 vCPUs (AMD EPYC).", "r²SCAN+rVV10 single point on a slab in our DFT code, with a search for lower electronic states, 2 runs (64 to 69 atoms): 196 to 201 s each on 16 vCPUs (AMD EPYC, Intel Xeon).", "optB88-vdW single point on a slab in our DFT code, with a search for lower electronic states, 2 runs (64 to 69 atoms): 47 to 75 s each on 16 vCPUs (AMD EPYC).", "RPBE single point on a slab in our DFT code, with a search for lower electronic states, 2 runs (64 to 69 atoms): 36 to 51 s each on 16 vCPUs (AMD EPYC, Intel Xeon).", "searches for saddles and their ends with a learned potential, and not DFT (69 atoms): 15 s on one shared H100.", "rev-vdW-DF2 force constants of an adsorbate by finite differences in our DFT code (69 atoms): 733 s on 16 vCPUs (AMD EPYC)."]}